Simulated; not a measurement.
{"property": "adsorption energy", "adsorbate": "Ta(OEt)5", "adsorbate_name": "pentaethoxotantalum", "adsorbate_formula": "C10H25O5Ta", "surface": "bare Cu(111)", "series": ["Adsorption of compounds of Ta on bare Cu(111), changing the ligands", "Adsorption of Ta(OEt)5 on the metals, nitrides and oxides that meet in selective deposition, changing the surface"], "definition": "The energy of the slab with one adsorbate, less those of the relaxed clean slab and the free adsorbate, so that a negative one means binding. It has no zero-point, thermal or spin–orbit term.", "method": "Plane-wave PAW DFT, with a dipole correction and Gaussian smearing of 0.2 eV, extrapolated to none. r²SCAN+rVV10 relaxed the slabs at a cutoff of 570 eV with a shifted 2×2 mesh, and their energies are single points with a shifted 3×3 mesh. rev-vdW-DF2 and vdW-DF2 each relaxed the lowest structure and its references again, with no search of its own (so a looser form may be lower in it) and with the slab scaled to its own lattice, at 510 eV (570 for vdW-DF2). The free adsorbate is in a box, at Γ with 0.01 eV of smearing, relaxed from a conformer that the learned potential OrbMol chose. The DFT code's cutoffs are the middle of a smooth edge, and its single points have its search for lower electronic states. The slab's runs have no spin.", "slab": "The slab was cut from the bulk crystal, with 4 atomic layers. The lowest 2 are held at the bulk's places. Its pattern was then repeated in a wider cell. Its cell has 108 Cu, and one adsorbate on one side, which is 0.67 per nm².", "search": "The learned potential PET-MAD with D3 and another learned potential proposed poses from 240 starts and 48 further moves. DFT took a few steps in 10 trials, and went on to relax 5. The search was for the whole molecule, and didn't look for its reactions, whose products may lie much lower. Starts were put in contact, so a barrier may lie between the gas and a structure here.", "known_errors": "Against 16 measured energies of NH₃ and small organic molecules on Cu, Ag, Au and Pt, r²SCAN+rVV10 failed our check. It missed them by 0.22 eV on average (31% of their mean), always binding too strongly, and changes between like cases by 0.22 eV (42%). The other methods' errors in the energies were 11% in rev-vdW-DF2, 34% in vdW-DF2 and 55% in RPBE (4 cases). None of those adsorbates had Ta. Against the RPA on its own structures, on Cu, Ru, Mo and TiN, r²SCAN+rVV10 bound molecules more strongly by 0.42 eV on average (44%, in 38 cases), and atoms and radicals by 0.45 eV (12%, in 17). rev-vdW-DF2 did so by 21% and 13%. In 70 random cases, two searches that were at least as thorough as this one differed by over 0.05 eV in five (by up to 1.2 eV, or about 50%), and in a sixth only one of them found a minimum with the molecule whole. So a lower structure is missed in a few per cent or more. In 25 cases, 1.3 to 2 times the area moved the energy by 0.02 eV on average (1%), and 0.19 at most. On ten metallic faces two more held layers moved CO's and O's energies by 0.06 eV on average (2%), and by 0.13 at most.", "notes": ["The energies count from a single molecule, but its vapour can be largely dimers or larger clusters, from which it would bind less strongly."], "adsorption_energy_eV": {"r²SCAN+rVV10": -1.83, "rev-vdW-DF2": -1.29, "vdW-DF2": -0.84}, "agreement": "The 3 functionals agree on the sign. They span 0.99 eV, or 54% of r²SCAN+rVV10's value.", "log10_of_the_desorption_rate_per_s": {"about": "Only an estimate, which takes the binding energy for the barrier. Its prefactor of 1e16 per second is assumed, and could be off by two or three powers of ten. Each 0.1 eV of error in the energy is about another, and r²SCAN+rVV10 mostly binds too strongly, so the true rate is probably higher, and may lie outside the range. A reaction may come first.", "150 °C": {"r²SCAN+rVV10": -6, "range_over_the_functionals": [-6, 6]}, "300 °C": {"r²SCAN+rVV10": 0, "range_over_the_functionals": [0, 9]}}, "in_r²SCAN+rVV10": {"geometry": {"about": "A bond here is a distance within 0.4 Å of the sum of two covalent radii, or 0.3 Å with H.", "binding": "Its Ta is bonded to 1 Cu of the surface; 2 of its O are each bonded to 1 Cu of the surface.", "bonds_to_the_surface": {"adsorbate Ta (which had bonds to 5 O) to surface Cu": {"ang": [2.94], "bond_index_ICOBI": [0.19]}, "adsorbate O (which had bonds to 1 C and 1 Ta) to surface Cu": {"ang": [2.04, 2.07], "bond_index_ICOBI": [0.14, 0.13]}}, "height_of_its_lowest_O_over_the_outermost_Cu_ang": 2.15, "its_most_changed_bonds_free_and_adsorbed_ang": {"Ta–O": [[1.897, 2.016], [1.908, 1.994], [1.924, 1.882], [1.917, 1.894]], "C–O": [[1.402, 1.431], [1.417, 1.431], [1.416, 1.407], [1.415, 1.417]], "C–H": [[1.096, 1.108], [1.094, 1.102], [1.091, 1.096], [1.091, 1.096]]}, "largest_move_in_the_slab_but_for_H_ang": {"Cu": 0.13}, "shortest_distance_to_its_periodic_images_ang": 4.04}, "parts_of_the_energy_eV": {"straining_the_slab": 0.11, "straining_the_adsorbate": 1.11, "between_its_periodic_images_without_the_slab": -0.02, "joining_the_two_in_those_shapes": -3.03}, "rVV10's_term_within_the_whole_eV": -1.18, "bader_charges_e": {"net_on_the_adsorbate's_atoms": -0.17, "at_its_closest_bonds_before_and_after": {"adsorbate Ta (which had bonds to 5 O)": [2.96, 2.89], "adsorbate O (which had bonds to 1 C and 1 Ta)": [-1.19, -1.21], "surface Cu": [-0.03, -0.21]}}, "dipole_of_the_free_adsorbate_debye": 1.29, "work_function_clean_and_covered_eV": [4.94, 3.61], "d_band_centre_of_the_clean_site_from_the_fermi_level_eV": {"Cu": -2.6}, "other_relaxed_structures": [{"binding": "Its Ta is bonded to 1 Cu of the surface; 3 of its O are each bonded to 1 Cu of the surface.", "closest_bonds": ["adsorbate Ta (which had bonds to 5 O) to surface Cu, 2.82 Å", "adsorbate O (which had bonds to 1 C and 1 Ta) to surface Cu, 2.08 Å"], "energy_from_the_same_zero_eV": -1.82}, {"binding": "Its Ta is bonded to 1 Cu of the surface; 2 of its O are each bonded to 1 Cu of the surface.", "closest_bonds": ["adsorbate Ta (which had bonds to 5 O) to surface Cu, 2.88 Å", "adsorbate O (which had bonds to 1 C and 1 Ta) to surface Cu, 2.02 Å"], "energy_from_the_same_zero_eV": -1.79}], "structure": {"about": "In Å, from the slab's nearest atom, with z along the outward normal.", "cell_ang": [[13.081, 0.0, 0.0], [-6.541, 11.329, 0.0], [0.0, 0.0, 30.0]], "adsorbate": ["Ta -1.34 -1.41 2.66", "C -1.90 -2.26 6.28", "C -1.15 -1.09 5.68", "O -0.62 -1.42 4.41", "H -2.27 -2.01 7.27", "H -2.74 -2.54 5.65", "H -1.24 -3.13 6.37", "H -1.82 -0.22 5.57", "H -0.31 -0.79 6.32", "C -3.56 2.01 3.41", "C -3.90 0.55 3.24", "O -2.73 -0.23 3.11", "H -2.97 2.37 2.56", "H -2.99 2.17 4.33", "H -4.48 2.60 3.46", "H -4.51 0.40 2.34", "H -4.48 0.17 4.09", "C -4.18 -4.56 3.40", "C -3.92 -3.12 3.03", "O -2.56 -2.91 2.77", "H -3.85 -5.22 2.58", "H -3.63 -4.83 4.30", "H -5.25 -4.73 3.56", "H -4.26 -2.44 3.82", "H -4.50 -2.85 2.12", "C 1.65 1.08 3.27", "C 0.22 1.22 2.82", "O -0.17 0.10 2.03", "H 1.78 0.18 3.87", "H 2.32 1.01 2.40", "H 1.96 1.95 3.86", "H -0.46 1.30 3.67", "H 0.09 2.13 2.21", "C 1.88 -3.79 3.23", "C 0.44 -3.90 2.79", "O 0.05 -2.72 2.08", "H 2.18 -4.70 3.75", "H 2.54 -3.65 2.36", "H 2.00 -2.93 3.89", "H -0.24 -4.03 3.64", "H 0.30 -4.77 2.12"], "nearest_atoms_of_the_slab": ["Cu 0.00 0.00 0.00", "Cu 0.01 -2.57 0.01", "Cu -4.38 -2.54 -0.14", "Cu 0.01 -5.10 -0.16", "Cu 0.01 2.54 -0.16", "Cu -4.37 -0.02 -0.13", "Cu 2.22 -3.82 -0.16", "Cu 2.21 1.25 -0.15", "Cu -4.36 -5.07 -0.14", "Cu -2.21 -1.28 -0.15", "Cu -2.21 1.24 -0.15", "Cu -4.36 2.50 -0.13", "Cu -2.20 -3.80 -0.11", "Cu -2.17 3.76 -0.13", "Cu -6.54 -3.80 -0.13", "Cu 4.38 -2.54 -0.13", "Cu -6.54 1.23 -0.13", "Cu 2.19 -6.33 -0.13", "Cu -2.17 -6.32 -0.13", "Cu 4.38 -5.06 -0.12", "Cu -6.54 -1.28 -0.13", "Cu 4.38 -0.02 -0.13", "Cu 2.22 -1.28 -0.14", "Cu 2.19 3.76 -0.13", "Cu 4.37 2.50 -0.12", "Cu 0.01 -7.59 -0.12", "Cu 0.01 5.02 -0.12"]}}, "as_the_other_functionals_relaxed_it": {"rev-vdW-DF2": {"lattice_longer_by_percent": 1.3, "bond_from_its_Ta_to_Cu_ang": 3.02}, "vdW-DF2": {"lattice_longer_by_percent": 5.4, "binding": "No atom of it is within bonding distance of the surface, and it has no ordinary hydrogen bond.", "distance_from_its_O_to_Cu_ang": 2.85}}, "orbital_levels_from_the_vacuum_eV": {"about": "An empty level within 1.2 eV of the vacuum is left out.", "r²SCAN+rVV10": {"free_adsorbate": {"highest_filled": -6.41}}}, "runs_below": "They are those on the slab with its adsorbate, and any that ran out of memory. The references' had like inputs, and are left out with their warnings. The first steps were stopped after six on purpose, which the DFT code can call a failure.", "run_times": ["relaxations with a learned potential, and not DFT (149 atoms): 46 s on one shared H100.", "search for poses with the learned potential PET-MAD-S 1.6.0 and D3 (149 atoms): 2,360 s on 16 vCPUs (AMD EPYC).", "run in the DFT code that needed more memory, 14 runs: 39 to 1,262 s each on 8 vCPUs (AMD EPYC).", "r²SCAN+rVV10 first steps from several poses in the DFT code, 3 runs (149 atoms): 1,455 to 2,287 s each on 16 vCPUs (AMD EPYC).", "r²SCAN+rVV10 relaxation, 5 runs (149 atoms): 906 to 4,967 s each on 16 vCPUs (AMD EPYC, Intel Xeon).", "run in the DFT code that needed more memory: 908 s on 16 vCPUs (AMD EPYC).", "r²SCAN+rVV10 single point (149 atoms): 1,122 s on 32 vCPUs (AMD EPYC).", "r²SCAN+rVV10 single point, 4 runs (149 atoms): 880 to 1,259 s each on 16 vCPUs (AMD EPYC, Intel Xeon).", "rev-vdW-DF2 relaxation (149 atoms): 1,324 s on 16 vCPUs (AMD EPYC).", "rev-vdW-DF2 single point (149 atoms): 88 s on 32 vCPUs (AMD EPYC).", "vdW-DF2 relaxation (149 atoms): 1,768 s on 16 vCPUs (AMD EPYC).", "vdW-DF2 single point (149 atoms): 201 s on 32 vCPUs (AMD EPYC)."]}